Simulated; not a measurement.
{"formula": "KZnAs", "space_group": "P6_3/mmc", "property": "Seebeck coefficient against doping and temperature", "of": {"carriers": "electrons"}, "method": {"name": "Boltzmann equation at a constant relaxation time, on HSE06's bands with spin–orbit coupling, as our own script fitted them to its levels and r²SCAN's", "program": "The DFT code and BoltzTraP2 26.3.1", "known_error": "In our tests on 16 doped crystals with gaps under 1 eV in r²SCAN, it missed 66 measured coefficients by 20 μV/K in the median, and nine in ten by under 70. Our checks add no k-points between the lines that a note describes, so a value can occasionally be off by several times what they show, above all where many bands cross near an edge, as in a supercell."}, "notes": ["Each mass is that of one parabolic band with as many electrons and the same conductivity or Seebeck coefficient.", "The values without an axis are for grains of all orientations side by side.", "While one sign of carrier conducts, the coefficient depends on how the relaxation time changes with energy, and not on its length. The second set of values has scattering in proportion to the density of states, which in doped crystals missed measurements by more, nearly always falling short, and sometimes had the wrong sign.", "Doping only moves the Fermi level in the static crystal's bands, which is crude at 10²¹ per cm³. Phonon drag and polarons are left out, and whether the crystal can be so doped or so heated isn't calculated."], "caution": "Some of these results are doubtful; see the notes after them.", "values": {"net_doping_per_cm3": [1e+18, 1e+19, 1e+20, 1e+21], "seebeck_coefficient_microvolt_per_K": {"300 K": [-233, -82, -25, null], "600 K": [-324, -148, -61, null], "900 K": [-388, -205, -108, null]}, "seebeck_coefficient_with_scattering_by_density_of_states_microvolt_per_K": {"300 K": [-184, -46, 1, null], "600 K": [-266, -94, 5, null], "900 K": [-319, -135, -5, null]}, "seebeck_coefficient_by_axis_microvolt_per_K": {"a": {"300 K": [-232, -81, -24, null], "600 K": [-323, -146, -60, null], "900 K": [-386, -203, -106, null]}, "c": {"300 K": [-237, -87, -28, null], "600 K": [-332, -155, -68, null], "900 K": [-398, -215, -118, null]}}, "conductivity_over_relaxation_time_1e18_per_ohm_m_s": {"300 K": [0.23, 2.0, 13, null], "600 K": [0.21, 1.9, 12, null], "900 K": [0.18, 1.7, 11, null]}, "conductivity_over_relaxation_time_by_axis_1e18_per_ohm_m_s": {"a": {"300 K": [0.29, 2.6, 16, null], "600 K": [0.26, 2.4, 15, null], "900 K": [0.23, 2.2, 14, null]}, "c": {"300 K": [0.099, 0.92, 6.9, null], "600 K": [0.092, 0.88, 6.6, null], "900 K": [0.085, 0.82, 6.1, null]}}, "undoped_seebeck_coefficient_microvolt_per_K": {"600 K": -461, "900 K": -330}, "undoped_seebeck_coefficient_with_scattering_by_density_of_states_microvolt_per_K": {"600 K": -924, "900 K": -636}, "undoped_seebeck_coefficient_by_axis_microvolt_per_K": {"a": {"600 K": -392, "900 K": -278}, "c": {"600 K": -992, "900 K": -715}}, "undoped_conductivity_over_relaxation_time_1e18_per_ohm_m_s": {"600 K": 4.1e-05, "900 K": 0.0033}, "undoped_conductivity_over_relaxation_time_by_axis_1e18_per_ohm_m_s": {"a": {"600 K": 5.4e-05, "900 K": 0.0043}, "c": {"600 K": 1.4e-05, "900 K": 0.0012}}, "undoped_carriers_of_each_sign_per_cm3": {"600 K": 140000000000000.0, "900 K": 1.3e+16}, "fermi_level_above_the_conduction_band_bottom_eV": {"300 K": [0.0, 0.12, 0.44, null], "600 K": [-0.06, 0.1, 0.42, null], "900 K": [-0.15, 0.05, 0.37, null]}, "conductivity_mass_in_electron_masses": {"300 K": [0.12, 0.14, 0.22, null], "600 K": [0.14, 0.15, 0.23, null], "900 K": [0.15, 0.16, 0.25, null]}, "seebeck_mass_in_electron_masses": {"300 K": [0.13, 0.13, 0.18, null], "600 K": [0.13, 0.14, 0.22, null], "900 K": [0.15, 0.15, 0.28, null]}, "highest_power_factor_over_relaxation_time_1e10_W_per_m_K2_s": {"300 K": 1.5, "600 K": 8.0, "900 K": 25}, "doping_at_that_power_factor_per_cm3": {"300 K": 4e+18, "600 K": 2e+20, "900 K": 2e+20}, "seebeck_coefficient_at_that_power_factor_microvolt_per_K": {"300 K": -133, "600 K": -69, "900 K": -114}, "with_a_coefficient_of_at_least_100_microvolt_per_K": {"highest_power_factor_over_relaxation_time_1e10_W_per_m_K2_s": {"600 K": 4.2}, "doping_at_that_power_factor_per_cm3": {"600 K": 1e+19}, "seebeck_coefficient_at_that_power_factor_microvolt_per_K": {"600 K": -136}}, "gap_of_these_bands_eV": 1.15}, "structure": {"cell": {"a": 4.196, "c": 10.109}, "sites": [["K", "2a", 0, 0, 0], ["Zn", "2c", "1/3", "2/3", 0.25], ["As", "2d", "1/3", "2/3", 0.75]], "relaxed_in": "r²SCAN+rVV10", "starting_structure": "a measured one from the Crystallography Open Database"}, "ground_state": {"method": "r²SCAN+rVV10", "program": "dft", "energy_above_hull_meV_per_atom": 0, "magnetic_order": "none"}, "notes_on_the_results": {"notes": ["The bands are r²SCAN's, corrected by a fit to HSE06's own levels at 42 k-points. Near the edges the fit misses a point that is left out of it by about 1 meV, on average.", "The bands have a gap of 1.15 eV, against a gap of 0.83 eV in r²SCAN with spin–orbit coupling.", "Within 0.3 eV of their bottom, the conduction bands have minima at Γ (one valley).", "The sums count the calculated bands' states within 1.2 eV of the band edges, with BoltzTraP2's limit on the Fermi function's argument (fd._FD_XMAX) set to 60. For the second set, our script finds the mean squared velocity at each energy in bins of 0.005 meV, on up to eight randomly shifted k-meshes.", "BoltzTraP2 interpolated the bands from 103 k-points that symmetry leaves distinct, and misses further points near the edges by about 1 meV. The crystal's lattice planes lie up to 10.1 Å apart, so each k-point near a band edge was put on a line of 16 across the zone, at right angles to those planes. As a check, the sums were repeated with lines of half as many, and with a Fourier series that is smoother from one line to the next, each time with other random shifts. That changes the given tables of Seebeck coefficients and conductivities by 2% or less, with a coefficient's size taken as at least 86 μV/K and at most 500.", "The undoped values hang on the gap, and the coefficient above all on the assumption that electrons and holes have the same relaxation time. At 600 and 900 K they hold only for a perfect crystal, since a real one's defects can outnumber so few carriers. At 300 K so few carriers cross the gap that they aren't given.", "A null Seebeck coefficient at one doping is where the Fermi level would lie over 0.5 eV beyond the gap, which wasn't calculated.", "The highest power factor is sought among the dopings of 10¹⁷ to 10²¹ per cm³ that give the coefficient the carriers' own sign, and leave the Fermi level within 0.5 eV of the gap. At 600 and 900 K it is still rising at one of those limits. At 600 K its coefficient is under 100 μV/K in size, so the carriers' own conduction of heat would leave a poor thermoelectric.", "The remaining notes are on the crystal's structure and ground state.", "At its size, the gap in r²SCAN+rVV10 is typically 20 to 40% too narrow, by our tests, and can be under half the real one."]}, "run_times": {"this_property": ["r²SCAN single point, 2 runs (6 atoms): 6 s (108 k-points) and 9 s (324 k-points) on 4 vCPUs (AMD EPYC).", "r²SCAN single point with band energies, 2 runs (6 atoms, 192 k-points): 5 s (bands at 3 k-points) and 15 s (bands at 104 k-points) on 4 vCPUs (AMD EPYC).", "r²SCAN+SOC single point with band energies, 2 runs (6 atoms, 147 k-points): 11 s (bands at 36 k-points) and 11 s (bands at 35 k-points) on 16 vCPUs (AMD EPYC).", "r²SCAN+SOC single point with band energies, 3 runs (6 atoms, 147 k-points): from 14 s (bands at 13 k-points) to 17 s (bands at 10 k-points) on 4 vCPUs (AMD EPYC), summing to 47 s.", "Gaussian-process model of a hybrid's correction to the bands, 3 runs: 1 to 2 s each on 4 vCPUs (AMD EPYC), summing to 4 s.", "HSE06+SOC single point with band energies, 2 runs (6 atoms, 50 k-points, light settings): 73 s (bands at 18 k-points) and 76 s (bands at 14 k-points) on 16 vCPUs (AMD EPYC).", "r²SCAN+SOC single point with band energies (6 atoms, 147 k-points, bands at 47 k-points): 9 s on 16 vCPUs (Intel Xeon).", "BoltzTraP2, band interpolation and Boltzmann transport, 3 runs (6 atoms, 6 bands): from 30 s (103 irreducible k-points) to 49 s (87 irreducible k-points) on 4 vCPUs (AMD EPYC), summing to 2.1 min.", "BoltzTraP2, band interpolation and search for valleys (6 atoms, 6 bands, 62 irreducible k-points): 21 s on 4 vCPUs (AMD EPYC).", "Together these used 64 vCPU-minutes."]}}